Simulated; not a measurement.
{"formula": "In3PS3", "space_group": "Pmn2_1", "property": "large polarons", "method": {"name": "r²SCAN+rVV10, by Fröhlich's model and Feynman's solution of it, from the band masses, the Born charges and the vibrations at Γ, with the response to a field in r²SCAN", "program": "dft", "known_error": "In our tests on six simple semiconductors and halides, the electrons' coupling lay within 20% of the value that follows from measurements in five (listed by Devreese, arXiv:cond-mat/0004497) and was half of it in CuCl (whose measured phonon we took from memory), and holes, edges of d or f bands and compounds of Pb, Bi or Po weren't tested."}, "notes": ["Spin–orbit coupling is left out. Where an edge is made of the levels of In, other than s levels, it can change that carrier's mass severalfold, and the other values change with the mass.", "Masses are in electron masses, at the polar phonons' energy from each band edge, and α is the Fröhlich coupling. The model leaves out short-range forces, which can trap a carrier whatever its α.", "The remaining notes are on the crystal's structure and ground state.", "The gap in r²SCAN+rVV10 is typically 20 to 30% too narrow, by our tests."], "caution": "Some of these results are doubtful; see the notes after them.", "structure": {"cell": {"a": 4.019, "b": 16.034, "c": 5.698}, "sites": [["In", "2a", 0, 0.066, 0], ["In", "2a", 0, 0.5662, 0.013], ["In", "2a", 0, 0.7998, 0.0094], ["P", "2a", 0, 0.9324, 0.764], ["S", "2a", 0, 0.2002, 0.7792], ["S", "2a", 0, 0.4331, 0.7818], ["S", "2a", 0, 0.6824, 0.7483]], "relaxed_in": "r²SCAN+rVV10", "starting_structure": "a calculated one, made by putting other elements into a structure from the Materials Project or the Crystallography Open Database and relaxing it with the learned potential PET-OMat"}, "values": {"electron_frohlich_coupling": 0.736, "electron_polaron_binding_meV": 18, "electron_polaron_mass_m_e": 0.21, "hole_frohlich_coupling": 2.32, "hole_polaron_binding_meV": 64, "hole_polaron_mass_m_e": 3.4, "mean_longitudinal_polar_phonon_meV": 24}, "ground_state": {"method": "r²SCAN+rVV10", "program": "dft", "energy_above_hull_meV_per_atom": 59, "magnetic_order": "none"}, "notes_on_the_results": {"notes": ["ε∞ is 6.32 and ε₀ is 11.4, and 1/ε∞ − 1/ε₀, as a mean over directions, is 0.0676. The longitudinal polar modes that screen most lie between 7 and 46 meV. One mean stands for them only roughly.", "Electrons, at Γ: the conductivity mass is 0.18, and α uses ⟨√m⟩² = 0.18. Summed over the polar modes, α is 0.74, and with a mean phonon of 24 meV the length √(ħ/2mω) is 29.7 Å. The polaron is bound by 17.8 meV, and its mass is 0.21.", "Holes, at Γ: the conductivity mass is 1.3, and α uses ⟨√m⟩² = 2.5. Summed over the polar modes, α is 2.32, and with a mean phonon of 27 meV the length √(ħ/2mω) is 7.6 Å. The polaron is bound by 64.0 meV, and its mass is 3.4. With the band's anisotropy, the coupling adds to the polaron's mass, to first order, as α = 4.32 would in a round band. By direction and band, the masses run from about 0.52 to 130 or more, so one mass stands for them only roughly.", "Each band within 0.12 eV of an edge is calculated out to 0.4 Å⁻¹ from it, and interpolated smoothly between the calculated directions. The conductivity mass is from the carriers' mean squared speed in those bands, by Boltzmann's weights. Their kT is set to two fifths of the phonons' energy, so that a parabolic band's current would be carried at that energy.", "For the coupling and the range of masses, a band is taken as a parabola in each direction, which understates α and the polaron's mass where it flattens further out. Where it doesn't reach the phonons' energy, the parabola is fitted where it comes nearest to that, and is rough. In the coupling, a split-off band counts by its Boltzmann factor at 300 K, or is left out if it's over 0.04 eV away and flat in some direction. A polaron's mass is the conductivity mass times the factor that Feynman's whole solution gives for the ellipsoid that best fits its band.", "The lowest vibration at Γ, at 15 cm⁻¹, is too near zero to tell whether the crystal would distort.", "With so narrow a calculated gap, ε∞ and a light band's mass can be far off, and the polarons' values with them."]}, "run_times": {"this_property": ["r²SCAN+rVV10 finite-difference Γ-point phonons with their ground state, 2 runs (14 atoms): 84 s (60 k-points) and 7.2 min (252 k-points) on 16 vCPUs (AMD EPYC).", "r²SCAN DFPT permittivity and Born charges with their ground state (14 atoms, 60 k-points, 324-point k-mesh for the density and further k-points of its own for the field's response): 98 s on 16 vCPUs (AMD EPYC).", "r²SCAN+rVV10 single point with band energies (14 atoms, 24 k-points, bands at 56 k-points): 15 s on 16 vCPUs (AMD EPYC).", "r²SCAN+rVV10 single point with band energies (14 atoms, 24 k-points, bands at 169 k-points): 54 s on 4 vCPUs (Intel Xeon).", "Together these used 2.9 vCPU-hours."]}}